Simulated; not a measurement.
{"formula": "IO2F", "space_group": "P2_12_12_1", "property": "spin–orbit splittings at the band edges", "method": {"name": "r²SCAN with spin–orbit coupling", "program": "dft", "known_error": "In our tests on 11 semiconductors with no atom heavier than tellurium, r²SCAN's split-off energies were typically 5% under the measured ones (in Carrier and Wei, arXiv:cond-mat/0403409), while its gaps are usually too narrow, and its spin splittings have had only one test against measurement (Sakano et al., arXiv:1205.3005)."}, "notes": ["The bands, and so the gap, were made self-consistent with spin–orbit coupling, with no atom moved.", "Coordinates of k are in the reciprocal axes of the conventional cell.", "The remaining notes are on the crystal's structure and ground state.", "The gap of a halide in r²SCAN+rVV10 is typically 25 to 35% too narrow, by our tests.", "With spin–orbit coupling a gap in r²SCAN+rVV10 is usually too narrow, so it needn't be nearer the real one than the gap without."], "structure": {"cell": {"a": 5.341, "b": 5.613, "c": 7.572}, "sites": [["I", "4a", 0.2092, 0.1071, 0.1677], ["O", "4a", 0.0696, 0.4479, 0.2567], ["O", "4a", 0.1031, 0.1682, 0.9488], ["F", "4a", 0.1313, 0.1793, 0.5808]], "relaxed_in": "r²SCAN+rVV10", "starting_structure": "a measured one from the Crystallography Open Database"}, "values": {"r²SCAN_gap_without_the_coupling_eV": 3.41, "r²SCAN_gap_with_the_coupling_eV": 3.11, "valence_top_at": "near k = (0, 0, 0.42)", "conduction_bottom_at": "near k = (0.12, 0, 0)", "valence_spin_splitting_meV": 29, "valence_spin_splitting_coefficient_α_eV_Å": 0.23, "conduction_spin_splitting_meV": 110, "conduction_spin_splitting_coefficient_α_eV_Å": 0.67}, "ground_state": {"method": "r²SCAN+rVV10", "program": "dft", "energy_above_hull_meV_per_atom": 0, "magnetic_order": "none"}, "notes_on_the_results": {"notes": ["Without the coupling, neither edge is a threefold level that lies clear of the other bands, so no split-off energy is given.", "Spins at the valence edge: the band's two branches lie 29 meV apart. The edge lies 0.069 Å⁻¹ from the zone-boundary point k = (0, 0, 0.5), where time reversal makes them meet, and 6.5 meV higher than the band there. Near that point they part by 2αk, with a linear coefficient α of 0.23 eV Å along [0 0 1] and next to nothing across it. The spins keep mostly to one axis, along [0 0 1]. Their component along it makes up 100% of their squared length, with each direction of k weighted by its splitting squared. Rashba's pattern makes up 0% of the spins' squared length, with the same weights.", "Spins at the conduction edge: the band's two branches lie 115 meV apart. The edge lies 0.147 Å⁻¹ from Γ, where time reversal makes them meet, and 19 meV lower than the band there. Near Γ they part by 2αk, with a linear coefficient α of 0.67 eV Å along [0 1 0], 0.61 along [0 0 1], and 0.38 at right angles to both. The edge's offset is partly in a direction with less splitting, and parts the levels only as 0.083 Å⁻¹ would at the largest α. The spins point towards the point or away from it, in a radial pattern. Their component along any one axis makes up at most 83% of their squared length, with each direction of k weighted by its splitting squared. But the spin–orbit field that splits the branches keeps less to one axis than the spins do, since they follow it more fully along some axes than along others. The field's share, which is the largest α² over the sum of α² along α's three principal axes, is 47%, and counts as the overall share. Rashba's pattern makes up 0% of the spins' squared length, with the same weights.", "The remaining notes are on the crystal's structure and ground state.", "An estimate puts this formula's other structure higher. It rests on a stored DFT result in the DFT code's r²SCAN, shifted by a fit to the scale of the DFT code's r²SCAN+rVV10. Only the shift depends on a structure that a learned potential relaxed."]}, "run_times": {"this_property": ["r²SCAN single point, 2 runs (16 atoms): 10 s (36 k-points) and 49 s (180 k-points) on 4 vCPUs (AMD EPYC).", "r²SCAN single point with band energies (16 atoms, 36 k-points, bands at 73 k-points): 13 s on 16 vCPUs (AMD EPYC).", "r²SCAN single point with band energies, 2 runs (16 atoms, 36 k-points): 15 s (bands at 7 k-points) and 21 s (bands at 8 k-points) on 4 vCPUs (AMD EPYC).", "r²SCAN+SOC single point with band energies (16 atoms, 36 k-points, with a search for the band edges over many further k-points): 48 s on 16 vCPUs (AMD EPYC).", "Together these used 23 vCPU-minutes."]}}